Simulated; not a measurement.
{"formula": "YAgSe2", "space_group": "P3m1", "property": "refractive index and optical absorption", "method": {"name": "r²SCAN+rVV10 by independent particles, moved to HSE06's gap, without excitons, local fields, phonons or spin–orbit coupling", "program": "dft", "known_error": "In our tests on 54 crystals with direct gaps over 1.2 eV, it missed the refractive index measured below the gap by 3% on average, while Abbe numbers were about a quarter too high, and absorption near the edge was often only half the measured."}, "notes": ["The onsets share the error of HSE06's gap. In our tests on 80 compounds of Cu or Ag, HSE06 missed the measured gap by 0.35 eV on average, and was usually too narrow.", "The remaining notes are on the crystal's structure and ground state.", "r²SCAN+rVV10 puts Cu's and Ag's filled d levels too high, so such a compound's gap is typically 0.6 to 1.1 eV too narrow, and can close."], "caution": "Some of these results are doubtful; see the notes after them.", "values": {"refractive_index_at_long_wavelengths": 2.62, "electronic_permittivity": 6.85, "refractive_index_at_589_nm": 2.87, "refractive_index_at_589_nm_by_polarisation": {"across c": 2.87, "along c": 2.86}, "birefringence_at_long_wavelengths": 0.007, "birefringence_at_589_nm": 0.006, "abbe_number": null, "onset_of_direct_absorption_at_1_per_μm_eV": 2.72, "onset_above_band_gap_eV": 0.13, "onset_of_direct_absorption_at_10_per_μm_eV": 3.23, "direct_absorption_at_589_nm_per_μm": 0, "efficiency_of_an_ideal_solar_cell_0.5_μm_thick_by_direct_absorption_percent": 8.0}, "structure": {"cell": {"a": 4.176, "c": 6.877}, "sites": [["Ag", "1a", 0, 0, 0], ["Y", "1b", "1/3", "2/3", 0.4143], ["Se", "1a", 0, 0, 0.6263], ["Se", "1c", "2/3", "1/3", 0.1753]], "relaxed_in": "r²SCAN+rVV10", "starting_structure": "a calculated one from the Open Quantum Materials Database"}, "ground_state": {"method": "r²SCAN+rVV10", "program": "dft", "energy_above_hull_meV_per_atom": 33, "magnetic_order": "none"}, "notes_on_the_results": {"notes": ["Every transition is moved up by 0.49 eV, which makes the least direct gap 2.66 eV, as in HSE06. The band gap in HSE06 is 2.60 eV, and without phonons nothing is absorbed between the two.", "The transition across r²SCAN+rVV10's least direct gap, at Γ, is allowed: its Kane energy 2|p|²/m is 4.71 eV, as a mean over polarisations (7.1 across c and 0.00 along c). That is summed over the 2 transitions within about 0.03 eV of the lowest.", "Some polarisation reaches 1 per μm at 2.70 eV, and at 2.82 eV all of them do, a spread of 0.12 eV. By axis, it is first reached at 2.70 eV across c and 2.82 eV along c.", "Up to 10 eV, the mean ε₂, smoothed by 0.1 eV, has peaks of 11 at 3.6 eV, 8.5 at 5.3 eV and 7.0 at 7.3 eV.", "The mean index rises by 0.2640 from 656 to 486 nm, for an Abbe number of 7.1, which doesn't count, since the crystal absorbs at or near those wavelengths.", "Sunlight (AM1.5G) offers 5.1 mA/cm² above the band gap of 2.60 eV, of which a film 500 nm thick on a mirror, with no reflection at its front, absorbs 3.8 by direct transitions. With only the radiative loss of a perfect absorber with that gap, a film's efficiency would be 8.0%.", "Spin–orbit coupling, which is left out, narrows the least direct gap by 0.12 eV, and may move the onsets by as much.", "The remaining notes are on the crystal's structure and ground state.", "The crystal lies 33 meV per atom above another structure of this formula, one built by analogy with a form of YAgTe₂, in space group P-42_1m.", "Another structure of this formula, one from the Materials Project in space group P2_12_12_1, lies 21 meV per atom below the crystal."]}, "run_times": {"this_property": ["HSE06 single point (4 atoms, 144 k-points): 5 s on 16 vCPUs (AMD EPYC).", "r²SCAN+rVV10 single point with independent-particle optics (4 atoms, 196 k-points, 56 bands, k·p interpolation between the k-points): 34 s on 4 vCPUs (Intel Xeon).", "r²SCAN+rVV10 single point with independent-particle optics (4 atoms, 196 k-points, 1 k-point for the optics, 13 empty bands): 22 s on 4 vCPUs (Intel Xeon).", "Together these used 5.1 vCPU-minutes."]}}